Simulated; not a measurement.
{"formula": "Li5La5Si4N12", "space_group": "P-4b2", "property": "spin–orbit splittings at the band edges", "method": {"name": "r²SCAN with spin–orbit coupling", "program": "dft", "known_error": "In our tests on 11 semiconductors with no atom heavier than tellurium, r²SCAN's split-off energies were typically 5% under the measured ones (in Carrier and Wei, arXiv:cond-mat/0403409), while its gaps are usually too narrow, and its spin splittings have had only one test against measurement (Sakano et al., arXiv:1205.3005)."}, "notes": ["The bands, and so the gap, were made self-consistent with spin–orbit coupling, with no atom moved.", "Coordinates of k are in the reciprocal axes of the conventional cell.", "The remaining notes are on the crystal's structure and ground state.", "The gap in r²SCAN is typically 20 to 30% too narrow, by our tests."], "structure": {"cell": {"a": 11.043, "c": 5.586}, "sites": [["Li", "2c", 0, 0.5, 0], ["Li", "8i", 0.1153, 0.293, 0.1443], ["La", "2d", 0, 0.5, 0.5], ["La", "8i", 0.1178, 0.8773, 0.2672], ["Si", "8i", 0.1105, 0.7323, 0.7628], ["N", "4g", 0.2128, 0.7128, 0], ["N", "4h", 0.1722, 0.6722, 0.5], ["N", "8i", 0.0301, 0.3325, 0.8051], ["N", "8i", 0.1062, 0.8909, 0.734]], "relaxed_in": "r²SCAN", "starting_structure": "a calculated one from the Materials Project"}, "values": {"r²SCAN_gap_without_the_coupling_eV": 2.87, "r²SCAN_gap_with_the_coupling_eV": 2.87, "valence_top_at": "Z", "conduction_bottom_at": "near k = (0.5, 0.5, 0.02)", "valence_spin_splitting_meV": 0, "valence_spin_splitting_coefficient_α_eV_Å": "under 0.05", "conduction_spin_splitting_meV": 0}, "ground_state": {"method": "r²SCAN", "program": "dft", "energy_above_hull_meV_per_atom": 0, "magnetic_order": "none"}, "notes_on_the_results": {"notes": ["Without the coupling, neither edge is a threefold level that lies clear of the other bands, so no split-off energy is given.", "Spins at the valence edge: the band's two branches lie within 1 meV of each other. Near Z they have no splitting that is linear in k, or one with a coefficient under 0.05 eV Å. The fit gives about 0.031, which is too small to be resolved here.", "Spins at the conduction edge: the band's two branches lie within 1 meV of each other. The edge lies 0.023 Å⁻¹ from M, where time reversal makes them meet, and 1.3 meV lower than the band there. That is more than the splitting, so the edge has been moved by something else, and no linear coefficient describes it."]}, "run_times": {"this_property": ["r²SCAN+SOC single point with band energies (52 atoms, 12 k-points, with a search for the band edges over many further k-points): 4.6 min on 16 vCPUs (AMD EPYC)."]}}